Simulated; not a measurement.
{"formula": "HoIrIn", "space_group": "P-62m", "property": "plasma frequency and Fermi velocity", "method": {"name": "r²SCAN", "program": "Our DFT code and BoltzTraP2 26.3.1", "known_error": "In our tests on 28 metals, its plasma frequencies missed the measured ones by 13% in the median and were mostly too high, most of all in the magnets Fe and FeSn, at 1.7 and 2.6 times the measured."}, "notes": ["BoltzTraP2 interpolated the bands from 612 irreducible k-points. The sums over the Fermi surface are at 300 K, without spin–orbit coupling. The plasma frequency is Drude's, unscreened. All electrons are taken to have one mean free path λ, which isn't calculated. Correlations that make electrons heavier are left out.", "The remaining notes are on the crystal's structure and ground state.", "Ho is calculated as trivalent, with its 4f electrons held in the core, so their moment and levels are left out. Its PAW file is pslibrary's, regenerated with an added f projector that was set by agreement with VASP.", "The ground state's values with spin–orbit coupling are our DFT code's without it, plus the changes that VASP finds in r²SCAN, since our DFT code can't add it with our PAW files that hold 4f electrons in the core."], "structure": {"cell": {"a": 7.432, "c": 3.932}, "sites": [["Ho", "3f", 0.4057, 0, 0], ["Ir", "1a", 0, 0, 0], ["Ir", "2d", "1/3", "2/3", 0.5], ["In", "3g", 0.7432, 0, 0.5]], "relaxed_in": "r²SCAN", "starting_structure": "a calculated one from the Materials Project"}, "values": {"plasma_frequency_eV": 3.25, "rms_fermi_velocity_1e5_m_per_s": 3.91, "resistivity_times_mean_free_path_1e-16_ohm_m2": 19.7, "lowest_plasma_frequency_eV": 2.64, "highest_plasma_frequency_eV": 4.22, "resistivity_times_mean_free_path_along_best_axis_1e-16_ohm_m2": 11.6, "resistivity_times_mean_free_path_along_worst_axis_1e-16_ohm_m2": 30.0}, "ground_state": {"method": "r²SCAN", "program": "our DFT code", "energy_above_hull_meV_per_atom": 0, "magnetic_order_without_4f_moments": "none"}, "notes_on_the_results": {"notes": ["The plasma frequency is 2.64 eV in the ab plane and 4.22 along c, with a root mean square of 3.25. On their own k-mesh, these sums have 0.55 states per eV and atom at the Fermi level.", "The resistivity times λ is 30.0 × 10⁻¹⁶ Ω m² in the ab plane and 11.6 along c, with a harmonic mean of 19.7."]}, "run_times": {"this_property": ["Our DFT code, r²SCAN single point with band energies, 2 runs (9 atoms, 270 k-points): 23 s (bands at 56 k-points) and 24 s (bands at 108 k-points) on 4 vCPUs (AMD EPYC).", "Our DFT code, r²SCAN single point with band energies, 5 runs (9 atoms, 270 k-points): from 16 s (bands at 240 k-points) to 35 s (bands at 612 k-points) on 16 vCPUs (AMD EPYC), summing to 2.0 min.", "BoltzTraP2, band interpolation and Boltzmann transport, 4 runs (9 atoms, 6 bands): from 4 s (56 irreducible k-points) to 8 s (612 irreducible k-points) on 4 vCPUs (AMD EPYC), summing to 22 s.", "Together these used 37 vCPU-minutes."]}}